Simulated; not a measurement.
{"formula": "CaCr2HfO6", "space_group": "R3", "property": "electric field gradients and quadrupole couplings", "method": {"name": "r²SCAN+U (U = 1 eV on Cr)", "program": "dft", "known_error": "In our tests on 74 crystals, none a known magnet or with a U, 83 quadrupole couplings lay typically 10% from the measured ones, but small ones can be far off, and in four salts with nearly degenerate d orbitals Fe's Mössbauer splittings were mostly 1.6 to 3 times too large."}, "notes": ["The gradients are for atoms at rest. Vzz is the tensor's principal value of largest size. A coupling is the size of eQVzz/h, for the isotope's tabulated quadrupole moment Q (Stone, IAEA, INDC(NDS)-0833, 2021). A site's number counts its element's sites in the structure's order.", "Spin–orbit coupling is left out, which can move the gradients at and beside Hf. In our tests it moved some heavy elements' by next to nothing, and Bi's in Bi₂Se₃ by over half.", "The gradients are those of the magnetic state, whose order, uneven filling of the orbitals or slight distortion can give a site a gradient or an asymmetry that the structure's symmetry forbids. Where it makes a site's atoms differ, the largest is given. An NQR line leaves out the hyperfine field of that order, which would split it.", "The remaining notes are on the crystal's structure and ground state.", "In our tests on oxides, the gap in r²SCAN with a U missed measured ones by 0.5 eV on average, and was about as often too wide as too narrow.", "r²SCAN+U can choose the wrong magnetic order, or give one to a crystal that really has none."], "values": {"sites": {"Ca": {"Vzz_1e21_V_per_m2": 4.0, "asymmetry": 0.0, "isotope": "43Ca", "quadrupole_coupling_size_MHz": 3.94, "highest_NQR_line_MHz": 0.845}, "Cr1": {"Vzz_1e21_V_per_m2": 0.38, "asymmetry": 0.0, "isotope": "53Cr", "quadrupole_coupling_size_MHz": 1.39, "highest_NQR_line_MHz": 0.694}, "Cr2": {"Vzz_1e21_V_per_m2": -0.24, "asymmetry": 0.0, "isotope": "53Cr", "quadrupole_coupling_size_MHz": 0.868, "highest_NQR_line_MHz": 0.434}, "Hf": {"Vzz_1e21_V_per_m2": 23.4, "asymmetry": 0.0, "isotope": "177Hf", "quadrupole_coupling_size_MHz": 1908, "highest_NQR_line_MHz": 409}, "O1": {"Vzz_1e21_V_per_m2": 4.29, "asymmetry": 0.46, "Vzz_axis": "at 14° to its shortest bond (to Cr)", "isotope": "17O", "quadrupole_coupling_size_MHz": 2.65, "highest_NQR_line_MHz": 0.766}, "O2": {"Vzz_1e21_V_per_m2": 5.66, "asymmetry": 0.57, "Vzz_axis": "at 16° to its shortest bond (to Cr)", "isotope": "17O", "quadrupole_coupling_size_MHz": 3.5, "highest_NQR_line_MHz": 0.995}}}, "structure": {"cell": {"a": 5.291, "c": 13.713}, "sites": [["Ca", "3a", 0, 0, 0], ["Cr", "3a", 0, 0, 0.2236], ["Cr", "3a", 0, 0, 0.7259], ["Hf", "3a", 0, 0, 0.5165], ["O", "9b", 0.0395, 0.3412, 0.8017], ["O", "9b", 0.0905, 0.7349, 0.2955]], "relaxed_in": "r²SCAN+U (U = 1 eV on Cr)", "starting_structure": "a calculated one from the Alexandria database"}, "ground_state": {"method": "r²SCAN+U", "program": "dft", "energy_above_hull_meV_per_atom": 69, "magnetic_order": "antiferromagnetic"}, "notes_on_the_results": {"notes": ["By Löwdin's projections, O1's p orbital along the axis of Vzz holds 1.62 electrons, and the two across it 1.71 each on average; O2's p orbital along the axis of Vzz holds 1.60 electrons, and the two across it 1.72 each on average. These counts move charge from anions to cations, so they compare only between sites with like neighbours, and to about 0.03 electron. In our tests an imbalance of under 0.2 electron followed the gradient poorly."]}, "run_times": {"this_property": ["r²SCAN+U single point with electric field gradients (20 atoms, 196 k-points, spin-polarised): 34 s on 16 vCPUs (AMD EPYC).", "r²SCAN+U single point (20 atoms, 196 k-points, spin-polarised): 44 s on 16 vCPUs (AMD EPYC).", "Together these used 21 vCPU-minutes."]}}